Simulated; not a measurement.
{"property": "core-level binding energies and their shifts (XPS)", "surface": "bare AlN(10-10)", "species": "InMe3 (trimethylindium), adsorbed whole. Its In is bonded to 1 Al and 2 N of the surface; 2 of its C are each bonded to 1 Al of the surface.", "structure_from": "r²SCAN+rVV10 in our DFT code relaxed it, after a search with a learned potential. It's the lowest structure found in which the adsorbate stays whole, but the search also met a lower product of a reaction. In that functional it lies at -2.60 eV from the clean slab and the free adsorbate.", "series": ["Core levels after adsorption of the compounds MMe3 on bare AlN(10-10), changing the central atom M", "Core levels after adsorption of InMe3 on the bare nonpolar faces of hexagonal semiconductors, changing the compound", "Core levels after adsorption of InMe3 on AlN(10-10), changing how the surface is ended"], "slab": "The slab was cut from the bulk crystal, with 4 bilayers and a bare, relaxed back. The lowest 2 are held. Here its cell has 48 Al, 48 N, In, 3 C and 9 H in all, on 0.93 nm², which makes 1.08 of the added species per nm².", "definition": "A binding energy is the energy that takes one electron out of that atom's core shell, with the other electrons relaxed and the nuclei held, as in the main line of an X-ray photoelectron spectrum (XPS). It counts from the clean face's vacuum level, with the substrate's own lines held where they are on the clean face, as spectra are aligned in practice. A measured spectrum counts from the sample's Fermi level, and so lies several eV lower, so it's the distances between the lines here, the substrate's included, that compare with one. A shift is this line less the other, so that a positive one is a higher binding energy. Its initial-state part is the change in the depth of the shell's Kohn–Sham level without a hole, and its final-state part is the rest, which is negative where the hole is better screened. Satellites, multiplets and vibrations are left out.", "method": "Plane-wave PAW DFT in VASP 6.6.1, in r²SCAN, HSE06 and PBEsol, all on that one structure, with a cutoff of 450 eV, real-space projectors, Gaussian smearing of 0.05 eV, the Γ point, and the Coulomb kernel cut off across the vacuum. The PAW files are Al_GW, N_GW, In_d, C and H. Each energy is the difference of two self-consistent total energies, with and without the hole (ΔSCF). The hole is spherical and has no spin, and the rest of the core is frozen. The runs have no spin. The electron leaves the slab. Our own classical correction turns the thin slab, with a hole in every cell, into a thick solid with one hole. It treats the hole as a charge in a layered dielectric (after Komsa and Pasquarello, Phys. Rev. Lett. 110, 095505, 2013), whose permittivity is the slab's own answer to a field in r²SCAN. With a hole the bands' fillings are held, with few or no empty bands, so VASP's warnings of too few bands and of their order are expected. The energy is minimised until a step gains under 3 meV, or for at most 16 steps (twice, if those still gain over 30), in PBEsol from the ground state's orbitals, and then in each other functional from the last one's. That aims at the state which grows out of the ground state, though where the hole pulls an empty level down, electrons can drift into it. Charges are Bader's, from critic2, and count the hole's own. They're only a rough guide to a shift, since a hole makes its atom's basin swell, and the border between two atoms of one element moves easily. So a species' gain of Bader electrons overstates what the hole draws from the slab, most of all where its atom is bonded to the surface. A bond here is a distance within about 0.4 Å of the sum of two covalent radii.", "scale": "The calculation gives only differences, so each functional is made to match one measured line of each element, which no shift depends on: In 3d5/2 at 443.9 eV from the Fermi level in indium (as given by the X-Ray Data Booklet), with HSE06 made to match r²SCAN on InMe3 gas instead; C 1s at 290.84 eV in CH4 gas (as given by Wang and Chong, 2025); Al 2p3/2 at 72.7 eV from the Fermi level in aluminium (as given by Preobrajenski et al., 2021), with HSE06 made to match r²SCAN on AlCl3 gas instead; N 1s at 405.52 eV in NH3 gas (as given by Jana and Herbert, 2023). ", "known_errors": "Our lab check was on OH, water and small molecules on oxides, half of them on TiO₂. r²SCAN missed 14 measured shifts between two lines of one element in one sample by 0.30 eV on average, or 11% of their mean size (HSE06 by 0.31 eV and PBEsol by 0.29 eV), and by 1.1 at most, and had the right sign in 14 of the 14 of 0.2 eV or more. It missed 4 distances between lines of unlike elements by 0.34 eV on average, or 0.16% (HSE06 by 0.26 eV and PBEsol by 0.53 eV), and by 0.5 at most. That met our own marks. It had no case like this one, with such a species on this sort of substrate, so these values' errors may be larger. The scale of In and Al is set in a metallic crystal, and carries over to other materials less well. On such scales r²SCAN's binding energies of gases were off from measurements by -0.1 to +0.1 eV for Sn, -1.2 to -0.3 eV for Ti, -1.1 to -0.3 eV for Cr, +0.3 to +0.4 eV for Fe and +0.2 to +0.9 eV for Co (at most 0.3%), and no other element was tested. A distance between such a line and another element's has that error too, and shifts between like compounds should be surer. On the molecules by which we chose the PAW files, r²SCAN's shifts differed on average from those of all-electron PySCF, whose whole core relaxes, by 0.04 eV for In (2%; 3 molecules; 0.08 eV in the final-state part alone), 0.05 eV for C (1%; 10 molecules; 0.03 eV in the final-state part alone), 0.15 eV for Al (6%; 6 molecules; 0.09 eV in the final-state part alone) and 0.04 eV for N (1%; 8 molecules; 0.02 eV in the final-state part alone). In tests on a few insulators and semiconductors, a line moved by 0.03 eV on average and 0.16 at most with the holes twice as far apart, at the same coverage (21 holes, in PBEsol); by 0.03 eV on average and 0.10 at most with a thicker slab (9 holes, in PBEsol); by 0.01 eV on average and 0.08 at most with a finer k-mesh (15 holes, in PBEsol); by 0.03 eV on average and 0.13 at most with a cutoff of 600 eV and exact projectors (9 holes, in r²SCAN). Between our thin slabs of one compound, the distance of the substrate's own lines from each other varies by up to about 0.4 eV (0.7 in SrTiO₃). No shift of a surface species from a free molecule was checked against measurements, and such a one also has the error of the face's vacuum level. The lines are for this coverage, and include the field of the species in the other cells. In three PBEsol tests outside metals, a quarter of the coverage moved a line by 0.14 to 0.37 eV, or 14 to 27% of the species' change to the vacuum level. A line also depends on its structure: bonds 0.02 Å shorter moved one molecule's Hf 4f by 0.22 eV.", "doubts_on_the_structure": ["It counts as whole, but has 1 In–C bond stretched by over 18%, and so has gone part of the way to a reaction."], "substrate": {"about": "Its own lines are of a hole on one atom near the clean slab's middle, which is only 4 Å under its outermost atoms, moved by their initial-state shifts to the mean of that element's atoms there.", "binding_energy_eV": {"Al 2p3/2": {"r²SCAN": 77.53, "HSE06": 77.4, "PBEsol": 77.48}, "N 1s": {"r²SCAN": 401.11, "HSE06": 401.12, "PBEsol": 401.35}}, "electronic_permittivity_in_the_slab's_middle_in_r²SCAN": 4.4, "change_of_the_vacuum_level_from_the_clean_face's_in_r²SCAN_eV": -0.41}, "lines": [{"line": "In 3d5/2", "atom": "In1", "which_is": "In in InMe3, bonded to 3 C, and to 2 N and Al of the surface", "atoms_like_it_with_itself": 1, "bond_lengths_ang": {"C": [2.15, 2.56, 2.56], "surface N": [2.33, 2.33], "surface Al": [2.65]}, "height_over_the_clean_face's_outermost_heavy_atom_ang": 1.6, "binding_energy_eV": {"r²SCAN": 450.02, "HSE06": 450.03, "PBEsol": 449.91}, "shifts": [{"from": "free InMe3's In bonded to 3 C", "eV": {"r²SCAN": -0.47, "HSE06": -0.47, "PBEsol": -0.6}, "initial-state_part_in_r²SCAN_eV": 1.07, "final-state_part_in_r²SCAN_eV": -1.54}], "in_r²SCAN": {"bader_charge_without_and_with_the_hole_e": [1.47, 1.76], "species'_gain_of_bader_electrons_with_the_hole": 0.35, "correction_for_the_hole's_images_already_included_eV": 3.65}}, {"line": "C 1s", "atom": "C2", "which_is": "C in InMe3, bonded to 3 H and In, and to Al of the surface", "atoms_like_it_with_itself": 2, "bond_lengths_ang": {"H": [1.09, 1.1, 1.11], "In": [2.56], "surface Al": [2.07]}, "height_over_the_clean_face's_outermost_heavy_atom_ang": 2.1, "binding_energy_eV": {"r²SCAN": 288.63, "HSE06": 288.64, "PBEsol": 288.72}, "shifts": [{"from": "free InMe3's C bonded to 3 H and In", "eV": {"r²SCAN": -0.72, "HSE06": -0.74, "PBEsol": -0.75}, "initial-state_part_in_r²SCAN_eV": 0.5, "final-state_part_in_r²SCAN_eV": -1.22}], "in_r²SCAN": {"bader_charge_without_and_with_the_hole_e": [-0.72, -1.37], "species'_gain_of_bader_electrons_with_the_hole": 0.21, "correction_for_the_hole's_images_already_included_eV": 3.71}}, {"line": "C 1s", "atom": "C3", "which_is": "C in InMe3, bonded to 3 H and In", "atoms_like_it_with_itself": 1, "bond_lengths_ang": {"H": [1.09, 1.09, 1.09], "In": [2.15]}, "height_over_the_clean_face's_outermost_heavy_atom_ang": 3.6, "binding_energy_eV": {"r²SCAN": 289.16, "HSE06": 289.2, "PBEsol": 289.26}, "shifts": [{"from": "free InMe3's C bonded to 3 H and In", "eV": {"r²SCAN": -0.2, "HSE06": -0.19, "PBEsol": -0.22}, "initial-state_part_in_r²SCAN_eV": 1.01, "final-state_part_in_r²SCAN_eV": -1.21}], "in_r²SCAN": {"bader_charge_without_and_with_the_hole_e": [-0.38, -1.19], "species'_gain_of_bader_electrons_with_the_hole": 0.26, "correction_for_the_hole's_images_already_included_eV": 3.98}}, {"line": "Al 2p3/2", "atom": "Al4", "which_is": "surface Al bonded to 4 N, and to In of the species", "atoms_like_it_with_itself": 1, "bond_lengths_ang": {"N": [1.84, 1.88, 1.89, 1.89], "species In": [2.65]}, "height_over_the_clean_face's_outermost_heavy_atom_ang": -1.0, "binding_energy_eV": {"r²SCAN": 77.61, "HSE06": 77.49, "PBEsol": 77.53}, "shifts": [{"from": "the substrate's own line", "eV": {"r²SCAN": 0.08, "HSE06": 0.09, "PBEsol": 0.05}, "initial-state_part_in_r²SCAN_eV": 0.09, "final-state_part_in_r²SCAN_eV": -0.01}], "in_r²SCAN": {"bader_charge_without_and_with_the_hole_e": [2.39, 2.67], "correction_for_the_hole's_images_already_included_eV": 3.35}}, {"line": "N 1s", "atom": "N5", "which_is": "surface N bonded to 3 Al, and to In of the species", "atoms_like_it_with_itself": 2, "bond_lengths_ang": {"Al": [1.81, 1.89, 1.92], "species In": [2.33]}, "height_over_the_clean_face's_outermost_heavy_atom_ang": 0.0, "binding_energy_eV": {"r²SCAN": 401.19, "HSE06": 401.26, "PBEsol": 401.43}, "shifts": [{"from": "the substrate's own line", "eV": {"r²SCAN": 0.08, "HSE06": 0.14, "PBEsol": 0.08}, "initial-state_part_in_r²SCAN_eV": 0.31, "final-state_part_in_r²SCAN_eV": -0.23}], "in_r²SCAN": {"bader_charge_without_and_with_the_hole_e": [-2.22, -1.69], "correction_for_the_hole's_images_already_included_eV": 3.42}}, {"line": "Al 2p3/2", "atom": "Al6", "which_is": "surface Al bonded to 3 N, and to C of the species", "atoms_like_it_with_itself": 2, "bond_lengths_ang": {"N": [1.81, 1.92, 1.92], "species C": [2.07]}, "height_over_the_clean_face's_outermost_heavy_atom_ang": 0.1, "binding_energy_eV": {"r²SCAN": 77.44, "HSE06": 77.34, "PBEsol": 77.4}, "shifts": [{"from": "the substrate's own line", "eV": {"r²SCAN": -0.09, "HSE06": -0.07, "PBEsol": -0.08}, "initial-state_part_in_r²SCAN_eV": -0.13, "final-state_part_in_r²SCAN_eV": 0.04}], "in_r²SCAN": {"bader_charge_without_and_with_the_hole_e": [2.38, 2.58], "correction_for_the_hole's_images_already_included_eV": 3.43}}], "agreement_of_the_functionals": {"shifts_whose_sign_they_agree_on": 3, "shifts_whose_sign_they_disagree_on": 0, "other_shifts_within_0.1_eV_of_zero_in_one_or_more": 3, "their_mean_span": "0.05 eV, or 19% of the shifts' mean size"}, "clean_face's_top_atoms'_binding_energies_in_r²SCAN_eV": ["N bonded to 3 Al, 0.0 Å deep: 400.17", "Al bonded to 3 N, 0.2 Å deep: 78.31", "Al bonded to 4 N, 0.8 Å deep: 77.14", "N bonded to 4 Al, 0.8 Å deep: 401.69"], "structure": {"about": "In Å, with z along the outward normal. The atoms with lines are numbered, and the rest of the species and the slab's nearest atoms follow.", "cell_ang": [[10.556, 0.0, 0.0], [-4.685, 8.773, 0.0], [0.0, 0.0, 24.0]], "atoms": ["In1 0.00 0.00 0.00", "C2 0.74 2.42 0.42", "C3 0.38 -0.76 1.97", "Al4 0.10 -0.19 -2.64", "N5 -0.89 -1.42 -1.61", "Al6 0.24 2.81 -1.56", "H 0.27 0.05 2.70", "H 1.40 -1.15 2.03", "H -0.33 -1.55 2.20", "C -2.42 0.71 0.41", "H -2.56 -0.34 0.68", "H -3.44 1.14 0.41", "H -1.98 1.23 1.27", "H 0.03 2.38 1.25", "H 1.67 1.92 0.72", "H 1.00 3.49 0.40", "Al -0.12 -3.04 -1.88", "N -0.60 4.41 -1.67", "N 0.40 -0.74 -4.37", "N -0.78 1.46 -2.47", "N 1.68 -0.05 -1.61", "Al -2.63 -1.64 -2.38", "N 1.93 2.92 -2.46", "Al -2.47 1.37 -1.56", "N -3.33 2.96 -1.67", "Al -2.21 4.15 -2.44", "Al 0.51 5.63 -2.41", "Al 2.60 -1.59 -1.88", "Al 1.48 0.56 -5.19", "Al -1.28 -0.92 -5.19", "Al -1.08 2.03 -4.27", "N 1.56 -2.92 -2.54", "Al 1.29 -2.41 -4.37", "N -3.50 0.03 -2.46", "N -1.19 -4.37 -2.49", "N -2.33 -2.16 -4.26", "Al 2.96 4.30 -1.85", "Al 2.83 1.28 -2.38", "Al -5.22 -0.06 -1.85", "Al 1.64 3.46 -4.29"]}, "run_times": ["the ground state of a slab in VASP, in PBEsol and then r²SCAN and then HSE06, with its answer to a field (109 atoms): 725 s on 16 vCPUs (AMD EPYC).", "a core hole of a slab in VASP, in PBEsol and then r²SCAN and then HSE06, 6 runs (109 atoms): 276 to 491 s each on 16 vCPUs (AMD EPYC, Intel Xeon)."]}